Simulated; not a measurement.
{"formula": "BaSb2S4", "space_group": "Cmcm", "property": "band gap under pressure", "method": {"name": "r²SCAN+rVV10, from cells of slightly less and more volume with the shape and atoms relaxed, at 0 K", "program": "dft", "known_error": "In our tests of r²SCAN on nine mostly stiff crystals without moments, the gap's dE/d ln V was on average 1.0 eV from the measured one and its dE/dP 7 meV per GPa, though a soft crystal's error per GPa can be many times that."}, "notes": ["The slopes leave out spin–orbit coupling, which can change them.", "The remaining notes are on the crystal's structure and ground state.", "With spin–orbit coupling a gap in r²SCAN+rVV10 is usually too narrow, so it needn't be nearer the real one than the gap without."], "caution": "The crystal's structure or ground state is in some doubt; see the notes after the results.", "values": {"gap_slope_with_pressure_meV_per_GPa": -54.2, "gap_slope_with_log_volume_eV": 3.31, "least_direct_gap_slope_with_log_volume_eV": 3.31, "hydrostatic_bulk_modulus_GPa": 61.0}, "structure": {"cell": {"a": 4.035, "b": 13.116, "c": 13.584}, "sites": [["Ba", "4c", 0, 0.109, 0.25], ["Sb", "8f", 0, 0.3658, 0.0682], ["S", "4a", 0, 0, 0], ["S", "4c", 0, 0.4329, 0.25], ["S", "8f", 0, 0.2658, 0.612]], "relaxed_in": "r²SCAN+rVV10", "starting_structure": "a calculated one from the Alexandria database"}, "ground_state": {"method": "r²SCAN+rVV10", "program": "dft", "energy_above_hull_meV_per_atom": 102, "band_gap_eV": 0.39, "band_gap_with_spin_orbit_eV": 0.29, "magnetic_order": "none"}, "notes_on_the_results": {"notes": ["With 1% less and more volume (steps of 0.01 in ln V), and the shape and atoms relaxed, the pressure changes by +0.62 and −0.60 GPa, which is a bulk modulus of 61.0 GPa. Each 1% of volume changes a by 0.28%, b by 0.38% and c by 0.34%.", "The r²SCAN+rVV10 gap changes by −34 meV when squeezed and by +33 meV when stretched, so dE/d ln V is 3.31 eV and dE/dP is −54.2 meV per GPa.", "The gap stays direct, so the least direct gap has nearly the same slope.", "The remaining notes are on the crystal's structure and ground state.", "The crystal lies 102 meV per atom above another structure of this formula, a measured one (COD 1536099) in space group P2_1/c.", "In r²SCAN+rVV10, a gap as narrow as this crystal's is often half the real one, or less."]}, "run_times": {"this_property": ["r²SCAN+rVV10 relaxation in a fixed cell, 8 runs (14 atoms, 108 k-points): from 6 s (3 steps) to 37 s (5 steps) on 16 vCPUs, summing to 2.2 min.", "r²SCAN+rVV10 single point with band energies, 3 runs (14 atoms, 80 k-points, bands at 33 k-points): 9 to 11 s each on 16 vCPUs (Intel Xeon), summing to 30 s.", "Together these used 43 vCPU-minutes."]}}